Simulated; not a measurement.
{"formula": "Nb2Rh3In2", "space_group": "R-3m", "property": "magnetic ground state among collinear orders", "method": {"name": "r²SCAN", "program": "dft", "known_error": "On metals with no moment on V to Ni or in an f shell in our tests, it told rightly whether a magnet has a net moment or is an antiferromagnet in 4 of 7, gave moments to 7 of 18 that have no magnetic order, and made weak magnets' moments several times too large. Its competing phases and elements may have used any of our builds. Put on one zero, their energies agreed within 0.13 meV per atom in nine of ten, but about one magnetic run in fifty ended in another state."}, "notes": ["The moments are spins alone, and a site's is that within a sphere whose radius is about 0.4 of its atom's shortest bond.", "A label such as Rh1 counts that element's sites, in the structure's order.", "The polarisation is averaged over about 0.1 eV.", "r²SCAN can give a metal moments that are too large, or that the real one lacks, and can choose the wrong order."], "caution": "Some of these results are doubtful; see the notes after them.", "values": {"magnetic_order": "ferromagnetic", "kind_of_order_is_decided_in_this_method": true, "net_moment_μB_per_formula_unit": 1.2, "magnetisation_T": 0.11, "site_moments_μB": {"Nb": 0.2, "Rh1": 0.67}, "spin_polarisation_at_fermi_level_percent": 46, "list_of_orders": [{"order": "parallel spins", "energy_meV_per_magnetic_atom": 0}, {"order": "spins opposed in none of the Rh1–Rh1 pairs at 4.47 Å and all of the Nb–Nb pairs at 5.21 Å", "energy_meV_per_magnetic_atom": 7.4}, {"order": "spins opposed in 1/3 of the Rh1–Rh1 pairs at 4.47 Å and none of the Nb–Nb pairs at 5.21 Å (0.2 μB on only half of the Nb)", "energy_meV_per_magnetic_atom": 11.4}]}, "structure": {"cell": {"a": 4.468, "c": 21.916}, "sites": [["Nb", "6c", 0, 0, 0.3812], ["Rh", "3a", 0, 0, 0], ["Rh", "6c", 0, 0, 0.2625], ["In", "6c", 0, 0, 0.13]], "relaxed_in": "r²SCAN", "starting_structure": "a calculated one from the Alexandria database"}, "ground_state": {"method": "r²SCAN", "program": "dft", "energy_above_hull_meV_per_atom": 76}, "notes_on_the_results": {"notes": ["By their coarse meshes of k-points, the list's energies can be several meV off.", "This is the lowest state found from six collinear starts. The list's distances and energies, per magnetic atom, are from rougher runs with fewer k-points, on the structure relaxed from parallel spins. With the full k-points, and relaxed only where that promised a gain, the best other state lies 9.9 meV per magnetic atom higher. The list leaves out further states, from +30 up. The atoms that count as magnetic here are 1/3 of the Rh.", "The ground state leaves out spin–orbit coupling, which is strong on Rh, and can change or remove the moments, and with them the order and any gap."]}}